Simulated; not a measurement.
{"formula": "KMnCrF6", "space_group": "P-31c", "property": "band gap", "method": {"name": "HSE06, without phonons or spin–orbit coupling", "program": "dft", "known_error": "In our tests on 44 magnetic insulators of 3d metals, HSE06 missed the measured gap, mostly an edge of absorption, by 0.7 eV on average, and was usually too wide."}, "notes": ["The least direct gap is taken within one spin.", "HSE06's band edges were sought on its k-mesh, at points where the ground state's bands lie at or near their edges, and where its own levels pointed to a narrower gap. So a place that symmetry doesn't fix is usually taken from those bands, and is only rough.", "Excitations within a partly filled d shell can absorb light far below this gap.", "Coordinates of k are in the reciprocal axes of the conventional cell.", "The remaining notes are on the crystal's structure and ground state.", "r²SCAN+U can choose the wrong magnetic order, or give one to a crystal that really has none."], "caution": "The crystal's structure or ground state is in some doubt; see the notes after the results.", "values": {"band_gap_eV": 5.1, "gap_type": "indirect, but nearly direct", "valence_top_at": "Γ", "conduction_bottom_at": "near k = (0.65, −0.32, 0.01)", "least_direct_gap_eV": 5.11, "least_direct_gap_at": "near k = (0.65, −0.33, 0.1)", "sizes_of_the_largest_moments_within_atomic_spheres_μB": {"Mn": 4.29, "Cr": 2.44}}, "structure": {"cell": {"a": 5.43, "c": 11.156}, "sites": [["K", "2b", 0, 0, 0], ["Mn", "2c", "1/3", "2/3", 0.25], ["Cr", "2d", "2/3", "1/3", 0.25], ["F", "12i", 0.0284, 0.3861, 0.6541]], "relaxed_in": "r²SCAN+U (U = 1.7 eV on Mn and 1 eV on Cr)", "starting_structure": "a calculated one from the Alexandria database"}, "ground_state": {"method": "r²SCAN+U", "program": "dft", "energy_above_hull_meV_per_atom": 10, "band_gap_eV": 3.67, "magnetic_order": "ferromagnetic", "kind_of_order_is_decided_in_this_method": false}, "notes_on_the_results": {"notes": ["Both edges belong to the majority spin.", "The remaining notes are on the crystal's structure and ground state.", "The crystal lies 10 meV per atom above another structure of this formula, one from our own calculations in space group F-43m.", "The magnetic order is undecided, since the lowest states are too close to rank with confidence."]}, "run_times": {"this_property": ["HSE06 single point with band energies (18 atoms, 32 k-points, bands at 2 k-points, spin-polarised): 63 s on 16 vCPUs (Intel Xeon)."]}}